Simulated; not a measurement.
{"property": "core-level binding energies and their shifts (XPS)", "surface": "Si(100)-(2×1), with one NH₂ and one H on each dimer, and every NH₂ on the same side of the row", "species": "TaCl5 (tantalum pentachloride), adsorbed whole. Its Ta is bonded to 1 N of the surface. It accepts 1 hydrogen bond.", "series": ["Core levels after adsorption of compounds of Ta on Si(100)-(2×1), with one NH₂ and one H on each dimer, and every NH₂ on the same side of the row, changing the ligands", "Core levels after adsorption of the compounds MCl5 on Si(100)-(2×1), with one NH₂ and one H on each dimer, and every NH₂ on the same side of the row, changing the central atom M", "Core levels after adsorption of TaCl5 on Si(100), changing how the surface is ended"], "slab": "The slab was cut from the bulk crystal, with 7 atomic layers and an H-capped back. The lowest 2 layers and their H are held. The top's arrangement is the lowest in DFT of several that annealing with the learned potential PET-MAD-S proposed. Here its cell has 56 Si, 28 H, 4 N, Ta and 5 Cl in all, on 1.18 nm², which makes 0.85 of the added species per nm².", "definition": "A binding energy is the energy that takes one electron out of that atom's core shell, with the other electrons relaxed and the nuclei held, as in the main line of an X-ray photoelectron spectrum (XPS). It counts from the clean face's vacuum level, with the substrate's own lines held where they are on the clean face, as spectra are aligned in practice. A measured spectrum counts from the sample's Fermi level, and so lies several eV lower, so it's the distances between the lines here, the substrate's included, that compare with one. A shift is this line less the other, so that a positive one is a higher binding energy. Its initial-state part is the change in the depth of the shell's Kohn–Sham level without a hole, and its final-state part is the rest, which is negative where the hole is better screened. Satellites, multiplets and vibrations are left out.", "method": "Plane-wave PAW DFT in VASP 6.6.1, in r²SCAN, HSE06 and PBEsol, all on that one structure, with a cutoff of 450 eV, real-space projectors, Gaussian smearing of 0.05 eV, a shifted 2×2 mesh, and the Coulomb kernel cut off across the vacuum. The PAW files are Si_GW, H, N_GW, Ta_pv and Cl_GW. Each energy is the difference of two self-consistent total energies, with and without the hole (ΔSCF). The hole is spherical and has no spin, and the rest of the core is frozen. The runs have no spin. The electron leaves the slab. Our own classical correction turns the thin slab, with a hole in every cell, into a thick solid with one hole. It treats the hole as a charge in a layered dielectric (after Komsa and Pasquarello, Phys. Rev. Lett. 110, 095505, 2013), whose permittivity is the slab's own answer to a field in r²SCAN. With a hole the bands' fillings are held, with few or no empty bands, so VASP's warnings of too few bands and of their order are expected. The energy is minimised until a step gains under 3 meV, or for at most 16 steps (twice, if those still gain over 30), in PBEsol from the ground state's orbitals, and then in each other functional from the last one's. That aims at the state which grows out of the ground state, though where the hole pulls an empty level down, electrons can drift into it. HSE06 took one point of that mesh, plus r²SCAN's change from there to the whole mesh. Charges are Bader's, from critic2, and count the hole's own. They're only a rough guide to a shift, since a hole makes its atom's basin swell, and the border between two atoms of one element moves easily. So a species' gain of Bader electrons overstates what the hole draws from the slab, most of all where its atom is bonded to the surface. A bond here is a distance within about 0.4 Å of the sum of two covalent radii.", "scale": "The calculation gives only differences, so each functional is made to match one measured line of each element, which no shift depends on: Ta 4f7/2 at 21.6 eV from the Fermi level in tantalum (as given by the X-Ray Data Booklet), with HSE06 made to match r²SCAN on TaCl5 gas instead; Cl 2p3/2 at 207.39 eV in HCl gas (as given by Beach, 1985); N 1s at 405.52 eV in NH3 gas (as given by Jana and Herbert, 2023); Si 2p3/2 at 107.1 eV in SiH4 gas (our estimate from the 107.3 eV that Ozaki et al., 2016 give for Si 2p, which we take for the doublet's centre). ", "known_errors": "Our lab check was on bare and ended faces of Si, Ge, diamond and SiC, small organic molecules on Si and Ge, and bare III–V faces. r²SCAN missed 31 measured shifts between two lines of one element in one sample by 0.12 eV on average, or 25% of their mean size (HSE06 by 0.12 eV and PBEsol by 0.14 eV), and by 0.6 at most, and had the right sign in 24 of the 25 of 0.2 eV or more. It missed 6 distances between lines of unlike elements by 0.17 eV on average, or 0.06% (HSE06 by 0.16 eV and PBEsol by 0.24 eV), and by 0.3 at most. In a change of those from one species or surface to another it missed by 0.23 eV, or 25% of the changes' mean size. That met our own marks. It had no case like this one, with such a species on this sort of substrate, so these values' errors may be larger. A transition metal's own line in a compound is less sure: r²SCAN missed 6 measured shifts of Ti, Cr, Fe and Co between gases by 0.45 eV on average, or 18% (HSE06 by 0.30 eV). The scale of Ta is set in a metallic crystal, and carries over to other materials less well. On such scales r²SCAN's binding energies of gases were off from measurements by -0.1 to +0.1 eV for Sn, -1.2 to -0.3 eV for Ti, -1.1 to -0.3 eV for Cr, +0.3 to +0.4 eV for Fe and +0.2 to +0.9 eV for Co (at most 0.3%), and no other element was tested. A distance between such a line and another element's has that error too, and shifts between like compounds should be surer. On the molecules by which we chose the PAW files, r²SCAN's shifts differed on average from those of all-electron PySCF, whose whole core relaxes, by 0.19 eV for Ta (6%; 3 molecules; 0.07 eV in the final-state part alone), 0.09 eV for Cl (3%; 7 molecules; 0.03 eV in the final-state part alone), 0.04 eV for N (1%; 8 molecules; 0.02 eV in the final-state part alone) and 0.18 eV for Si (7%; 6 molecules; 0.11 eV in the final-state part alone). In tests on a few insulators and semiconductors, a line moved by 0.03 eV on average and 0.16 at most with the holes twice as far apart, at the same coverage (21 holes, in PBEsol); by 0.03 eV on average and 0.10 at most with a thicker slab (9 holes, in PBEsol); by 0.01 eV on average and 0.08 at most with a finer k-mesh (15 holes, in PBEsol); by 0.03 eV on average and 0.13 at most with a cutoff of 600 eV and exact projectors (9 holes, in r²SCAN). No shift of a surface species from a free molecule was checked against measurements, and such a one also has the error of the face's vacuum level. The lines are for this coverage, and include the field of the species in the other cells. In three PBEsol tests outside metals, a quarter of the coverage moved a line by 0.14 to 0.37 eV, or 14 to 27% of the species' change to the vacuum level. A line also depends on its structure: bonds 0.02 Å shorter moved one molecule's Hf 4f by 0.22 eV.", "substrate": {"about": "Its own lines are of a hole on one atom near the clean slab's middle, which is only 6 Å under its outermost atoms, moved by their initial-state shifts to the mean of that element's atoms there.", "binding_energy_eV": {"Si 2p3/2": {"r²SCAN": 103.25, "HSE06": 103.36, "PBEsol": 103.39}}, "standard_deviation_of_those_atoms'_levels_in_r²SCAN_eV": {"Si": 0.16}, "electronic_permittivity_in_the_slab's_middle_in_r²SCAN": 11.3, "change_of_the_vacuum_level_from_the_clean_face's_in_r²SCAN_eV": 0.87}, "lines": [{"line": "Ta 4f7/2", "atom": "Ta1", "which_is": "Ta in TaCl5, bonded to 5 Cl, and to N of the surface", "atoms_like_it_with_itself": 1, "bond_lengths_ang": {"Cl": [2.28, 2.33, 2.34, 2.35, 2.35], "surface N": [2.27]}, "height_over_the_clean_face's_outermost_heavy_atom_ang": 2.0, "doubt": "Its energy was slow to settle, probably as electrons drifted into a level that the hole pulls down. So every functional's value may include some or all of that transfer, and a measured line may be split, or lie higher. ", "binding_energy_eV": {"r²SCAN": 30.6, "HSE06": 30.77, "PBEsol": 29.94}, "shifts": [{"from": "free TaCl5's Ta bonded to 5 Cl", "eV": {"r²SCAN": -3.24, "HSE06": -3.07, "PBEsol": -3.31}, "initial-state_part_in_r²SCAN_eV": -0.95, "final-state_part_in_r²SCAN_eV": -2.29}], "in_r²SCAN": {"bader_charge_without_and_with_the_hole_e": [2.56, 2.18], "species'_gain_of_bader_electrons_with_the_hole": 0.62, "correction_for_the_hole's_images_already_included_eV": 2.88}}, {"line": "Cl 2p3/2", "atom": "Cl2", "which_is": "Cl in TaCl5, bonded to Ta", "atoms_like_it_with_itself": 5, "bond_lengths_ang": {"Ta": [2.34]}, "height_over_the_clean_face's_outermost_heavy_atom_ang": 1.9, "doubt": "Its energy was slow to settle, probably as electrons drifted into a level that the hole pulls down. So every functional's value may include some or all of that transfer, and a measured line may be split, or lie higher. ", "binding_energy_eV": {"r²SCAN": 203.4, "HSE06": 203.45, "PBEsol": 203.37}, "shifts": [{"from": "free TaCl5's Cl bonded to Ta (the mean of 5 such atoms, at 205.97 eV in r²SCAN, which lie from 205.54 to 206.26)", "eV": {"r²SCAN": -2.56, "HSE06": -2.55, "PBEsol": -2.59}, "initial-state_part_in_r²SCAN_eV": -1.24, "final-state_part_in_r²SCAN_eV": -1.32}], "in_r²SCAN": {"bader_charge_without_and_with_the_hole_e": [-0.55, 0.08], "species'_gain_of_bader_electrons_with_the_hole": 0.15, "range_of_the_like_atoms'_initial-state_shifts_from_this_one_eV": [-0.06, 0.25], "correction_for_the_hole's_images_already_included_eV": 3.19}}, {"line": "N 1s", "atom": "N3", "which_is": "surface N bonded to 2 H and Si, and to Ta of the species", "atoms_like_it_with_itself": 1, "bond_lengths_ang": {"H": [1.02, 1.04], "Si": [1.84], "species Ta": [2.27]}, "hydrogen_bonds": ["donated to N, 2.06 Å from the H"], "height_over_the_clean_face's_outermost_heavy_atom_ang": -0.1, "binding_energy_eV": {"r²SCAN": 403.22, "HSE06": 403.31, "PBEsol": 403.15}, "in_r²SCAN": {"bader_charge_without_and_with_the_hole_e": [-1.62, -1.48], "correction_for_the_hole's_images_already_included_eV": 2.91}}], "agreement_of_the_functionals": {"shifts_whose_sign_they_agree_on": 2, "shifts_whose_sign_they_disagree_on": 0, "their_mean_span": "0.14 eV, or 5% of the shifts' mean size"}, "clean_face's_top_atoms'_binding_energies_in_r²SCAN_eV": ["N bonded to 2 H and Si, 0.0 Å deep: 402.50"], "structure": {"about": "In Å, with z along the outward normal. The atoms with lines are numbered, and the rest of the species and the slab's nearest atoms follow.", "cell_ang": [[10.872, 0.0, 0.0], [0.0, 10.872, 0.0], [0.0, 0.0, 25.0]], "atoms": ["Ta1 0.00 0.00 0.00", "Cl2 0.05 -2.33 -0.10", "N3 -0.76 -0.19 -2.13", "Cl 0.71 0.23 2.16", "Cl 2.17 0.02 -0.92", "Cl -2.28 -0.06 0.51", "Cl -0.18 2.30 -0.47", "H -1.32 0.66 -2.26", "H -1.46 -0.96 -2.05", "Si 0.11 -0.50 -3.72", "H 2.43 2.45 -1.32", "H -2.51 -3.08 -1.29", "H 2.20 -2.63 -2.30", "N -2.80 -2.52 -2.09", "H 5.01 0.21 -2.29", "H 2.17 3.90 -2.04", "Si -1.63 -1.41 -5.03", "N 2.73 3.06 -2.07", "H -3.67 -2.04 -1.88", "Si 1.84 -2.19 -3.67"]}, "run_times": ["the ground state of a slab in VASP, in PBEsol and then r²SCAN, with its answer to a field (94 atoms): 582 s on 16 vCPUs (AMD EPYC).", "the ground state of a slab in VASP, in PBEsol and then r²SCAN and then HSE06 (94 atoms): 505 s on 16 vCPUs (AMD EPYC).", "a core hole of a slab in VASP, in PBEsol and then r²SCAN, 3 runs (94 atoms): 322 to 514 s each on 16 vCPUs (AMD EPYC, Intel Xeon).", "a core hole of a slab in VASP, in PBEsol and then r²SCAN and then HSE06, 3 runs (94 atoms): 552 to 590 s each on 16 vCPUs (AMD EPYC, Intel Xeon)."]}